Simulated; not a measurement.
{"material": "amorphous SiO₂/largely crystalline HfO₂ with an oxide layer of Sm, at 3.6×10¹⁴ cations/cm²", "family": "thinner and thicker dipole layers between amorphous silica and largely crystalline hafnia", "design": {"dopant": "Sm", "codopant": null, "share": 50, "cations": 4}, "added_cations_1e14_per_cm2": {"Sm": 3.63}, "method": "Learned potentials made this structure. NEP89 quenched the two films, and PET-MAD relaxed them, and then, with every mass set to 25 u, melted the middle of the stack at 5000 K, held it at 3200 K for 4.5 ps, cooled it to 1400 K in 9 ps and then to 100 K, and relaxed it. r²SCAN in our DFT code at 500 eV (PAW, Γ point, dipole correction) then relaxed it for up to 12 steps, towards 0.12 eV/Å. Atoms tagged 0 stayed where the potentials put them, and those tagged 2 moved as one body. The undoped stacks' and crystalline oxides' values were calculated beforehand in our DFT code, with the same PAW files. A threshold shift is the vacuum step of a blank, which is the same stack with a layer of HfO₂, less this stack's. The learned potential is poor for open 4f shells, so it melted Y in place of Sm, and only the DFT relaxation tells the two apart. There Sm is trivalent, with its 4f electrons held in the core, so their levels are left out of the gap. The blank's layer has as many cations as this one. What HSE06 adds to the blank is taken from a blank with eight. No cell was tested for whether bonds still join the silica to the hafnia.", "check_against_measurements": "At this dose the method failed its check. With La, Al and Y, mean shifts from the blank were 0.165 V off, where predicting no shift gives 0.166, though the three came out in the measured order. From the stack with no layer, which wasn't the check's zero, they were 0.05 V off. The measured values were interpolated or scaled from other doses, and the other elements and quantities are unchecked at this one. No measured shift was compared for Sm.", "limits": "There is no silicon channel, gate metal or fixed charge, and the layer was put at the interface by hand. The potentials have no explicit long-range electrostatics. PET-MAD's energies favour large dipoles more than r²SCAN's do, so it probably exaggerates differences between layers. The slab's free faces can set its gap. The melt's height is fixed by an assumed volume for each oxide, which the added thickness mostly repeats.", "note": "This is one small glass. Its step scatters from glass to glass by 0.6 to 1.2 V, depending on the layer, so only the mean of many is a prediction. A state's shares are as our DFT code divides it among the atoms, and another division would give other shares.", "caution": "Some of these results are doubtful; see the notes after them.", "zero_of_the_shifts": "The blank only adds HfO₂ to HfO₂, which should shift nothing, yet its vacuum step lies 0.21 ± 0.05 V from that of the stack with no layer, for an unknown cause. So the zero of these shifts is unsure by about that much, and those from the blank were mostly more negative than the measured ones.", "threshold_shift_of_all_cells_V": {"mean": -0.344, "standard_error": 0.074, "cells": 128, "mean_from_the_stack_with_no_layer": -0.13}, "r2SCAN": {"vacuum_step_hafnia_less_silica_eV": -0.29, "slab_gap_eV": 3.895, "highest_filled_state_shares": {"Si": 0.0, "O": 0.95, "Hf": 0.05, "Sm": 0.0}, "lowest_empty_state_shares": {"Si": 0.05, "O": 0.62, "Hf": 0.23, "Sm": 0.1}, "threshold_shift_V": -1.874, "largest_force_left_eV_per_angstrom": 0.218, "dopants": {"Sm": {"effective_coordination_number": 5.83, "oxygen_bond_angstrom": 2.354, "share_of_its_oxygens_on_Si": 0.45, "share_of_its_oxygens_on_Hf": 0.65}}, "Si_O_Si_bridges": 43, "oxygens_on_one_Si": 10, "O_O_bonds": 0}, "structure_from_the_learned_potentials": {"cell_angstrom": [10.5, 10.5, 28.0], "elements": "Si Si O O Si O Si O O O O O Si O O O Si O O O O Si O O Si O O O O O Si O O O O O O Si O O Si O O O Si O O O O O O Si O Si O O O Si O Si Si O Si Si Si Si Si O Si O Si O O O O Hf O Hf O O Hf O O Hf Hf Hf O Hf Hf O Hf O O O O O O O O Hf Hf O O O Hf Hf O Hf O O O O O Hf O O Hf Hf O O O Hf O O O O O Hf O O O Hf Hf O O O O Hf Hf Hf O O O O O O Sm Sm O O O O Sm Sm", "tags": "1110110010101001010011110011100110001110111001110010000001111010000001102221222211111211211112222121222122122211211222111121112111222122112121211111111111", "positions_angstrom": [[10.286, 7.134, 13.1], [8.89, 4.447, 12.909], [9.38, 7.721, 10.078], [8.092, 8.083, 7.829], [0.2, 2.882, 9.16], [10.396, 8.12, 14.377], [3.524, 4.917, 7.854], [3.116, 3.634, 6.91], [3.065, 0.582, 10.788], [4.098, 6.416, 5.363], [4.085, 3.205, 11.504], [0.769, 2.7, 5.934], [2.371, 0.726, 12.23], [2.774, 8.664, 6.333], [2.64, 6.227, 7.496], [7.203, 1.308, 10.051], [5.498, 5.743, 5.995], [0.549, 4.166, 10.039], [1.29, 6.825, 5.407], [4.812, 10.078, 5.927], [3.052, 8.502, 10.617], [4.768, 3.53, 10.106], [10.066, 5.543, 13.267], [5.314, 9.881, 10.266], [6.309, 0.128, 6.121], [5.06, 5.32, 7.501], [3.342, 7.803, 13.315], [1.08, 7.234, 12.064], [3.534, 4.497, 9.436], [6.863, 2.955, 7.564], [2.055, 2.389, 6.89], [5.093, 2.268, 9.146], [1.758, 9.714, 12.58], [10.346, 6.828, 7.748], [1.585, 2.335, 8.448], [8.13, 5.674, 8.842], [9.655, 0.396, 12.435], [6.542, 0.129, 10.998], [6.073, 0.575, 12.48], [6.619, 6.899, 5.939], [10.152, 1.766, 11.791], [10.022, 1.78, 10.18], [6.969, 6.977, 10.797], [3.594, 10.123, 8.362], [2.75, 7.057, 6.102], [8.236, 4.876, 11.493], [6.068, 4.498, 10.146], [7.687, 9.519, 11.113], [6.418, 1.572, 5.362], [9.166, 7.465, 5.507], [9.581, 3.02, 12.616], [3.431, 10.082, 6.755], [10.021, 4.987, 5.996], [7.791, 7.989, 6.222], [2.642, 0.963, 6.392], [6.151, 4.342, 5.388], [6.517, 0.387, 7.706], [2.385, 8.24, 12.095], [8.881, 7.819, 12.563], [3.742, 9.867, 9.951], [6.129, 0.542, 14.125], [9.66, 3.036, 7.917], [7.335, 5.454, 10.284], [9.029, 7.041, 8.668], [10.364, 6.546, 6.137], [6.956, 3.012, 5.931], [6.589, 1.735, 8.591], [8.534, 3.008, 5.535], [9.867, 3.431, 6.342], [1.302, 1.957, 12.042], [8.171, 8.019, 11.122], [7.341, 9.453, 5.668], [6.131, 7.498, 22.632], [8.523, 9.247, 20.625], [3.323, 0.497, 22.58], [6.679, 3.935, 15.655], [5.802, 2.248, 20.821], [9.94, 0.494, 21.11], [6.13, 0.498, 22.632], [3.274, 9.249, 20.623], [0.635, 7.716, 17.008], [9.475, 3.99, 18.898], [4.205, 6.301, 16.726], [3.346, 2.416, 18.502], [0.616, 3.864, 17.268], [7.274, 9.247, 22.21], [9.777, 7.581, 18.86], [8.436, 2.123, 18.488], [4.689, 7.498, 21.106], [2.666, 4.655, 13.458], [0.338, 0.484, 17.058], [7.296, 0.467, 18.607], [6.517, 8.988, 17.123], [5.802, 5.747, 20.82], [3.273, 2.249, 20.623], [0.881, 0.494, 22.636], [3.273, 5.751, 20.623], [10.162, 5.743, 16.975], [8.571, 3.999, 22.584], [8.706, 5.875, 18.452], [2.026, 5.745, 22.21], [6.13, 3.999, 22.634], [0.551, 9.246, 20.822], [9.791, 0.474, 18.882], [7.276, 5.747, 22.211], [2.026, 2.245, 22.21], [7.337, 7.343, 18.875], [7.275, 2.247, 22.211], [0.881, 3.996, 22.638], [3.321, 3.998, 22.579], [7.158, 5.542, 17.002], [4.447, 0.774, 18.905], [8.523, 2.249, 20.626], [5.877, 7.179, 17.512], [0.337, 0.453, 15.012], [3.323, 7.498, 22.582], [9.938, 7.495, 21.111], [4.69, 3.999, 21.106], [1.596, 1.94, 17.567], [1.985, 7.336, 15.518], [4.467, 4.055, 18.95], [3.231, 5.774, 18.551], [0.551, 5.746, 20.824], [7.931, 4.33, 14.183], [9.696, 2.317, 16.893], [9.52, 9.246, 16.837], [0.55, 2.246, 20.825], [3.146, 5.845, 14.991], [4.624, 7.271, 19.015], [1.873, 4.178, 18.726], [0.882, 7.495, 22.635], [2.027, 9.244, 22.209], [9.938, 3.995, 21.111], [6.957, 2.675, 17.226], [8.572, 7.498, 22.585], [8.572, 0.496, 22.583], [4.094, 2.161, 16.64], [8.232, 9.185, 18.48], [4.69, 0.499, 21.107], [9.447, 9.943, 14.153], [5.801, 9.248, 20.82], [1.812, 7.075, 18.353], [8.523, 5.75, 20.625], [1.741, 9.552, 16.846], [7.592, 10.469, 14.576], [3.138, 1.0, 13.597], [3.712, 2.845, 14.651], [2.787, 9.476, 14.871], [4.978, 4.627, 14.959], [4.987, 10.191, 14.959], [5.97, 2.089, 14.662], [2.148, 4.402, 16.0], [2.163, 4.227, 11.453], [5.669, 0.644, 17.133]]}, "structure_after_r2SCAN": {"cell_angstrom": [10.5, 10.5, 28.0], "elements": "Si Si O O Si O Si O O O O O Si O O O Si O O O O Si O O Si O O O O O Si O O O O O O Si O O Si O O O Si O O O O O O Si O Si O O O Si O Si Si O Si Si Si Si Si O Si O Si O O O O Hf O Hf O O Hf O O Hf Hf Hf O Hf Hf O Hf O O O O O O O O Hf Hf O O O Hf Hf O Hf O O O O O Hf O O Hf Hf O O O Hf O O O O O Hf O O O Hf Hf O O O O Hf Hf Hf O O O O O O Sm Sm O O O O Sm Sm", "tags": "1110110010101001010011110011100110001110111001110010000001111010000001102221222211111211211112222121222122122211211222111121112111222122112121211111111111", "positions_angstrom": [[10.575, 7.28, 13.025], [9.208, 4.593, 12.846], [9.47, 7.713, 10.046], [8.092, 8.083, 7.829], [0.224, 2.938, 9.155], [10.663, 8.276, 14.295], [3.524, 4.917, 7.854], [3.116, 3.634, 6.91], [3.28, 0.785, 10.686], [4.098, 6.416, 5.363], [4.13, 3.368, 11.584], [0.769, 2.7, 5.934], [2.727, 1.024, 12.173], [2.774, 8.664, 6.333], [2.64, 6.227, 7.496], [7.425, 1.335, 9.917], [5.498, 5.743, 5.995], [0.561, 4.294, 9.912], [1.29, 6.825, 5.407], [4.812, 10.078, 5.927], [3.274, 8.662, 10.564], [4.822, 3.597, 10.172], [10.528, 5.627, 12.956], [5.51, 10.034, 10.257], [6.309, 0.128, 6.121], [5.06, 5.32, 7.501], [3.882, 8.071, 13.137], [1.419, 7.502, 12.074], [3.585, 4.518, 9.436], [6.863, 2.955, 7.564], [2.055, 2.389, 6.89], [5.165, 2.298, 9.255], [2.23, 9.978, 12.609], [10.346, 6.828, 7.748], [1.585, 2.335, 8.448], [8.13, 5.674, 8.842], [10.077, 0.454, 12.527], [6.822, 0.202, 10.933], [6.525, 0.83, 12.377], [6.619, 6.899, 5.939], [10.419, 1.846, 11.846], [10.16, 1.858, 10.251], [7.085, 6.997, 10.858], [3.594, 10.123, 8.362], [2.75, 7.057, 6.102], [8.41, 4.881, 11.464], [6.128, 4.548, 10.22], [7.886, 9.53, 11.118], [6.418, 1.572, 5.362], [9.166, 7.465, 5.507], [9.822, 3.112, 12.653], [3.431, 10.082, 6.755], [10.021, 4.987, 5.996], [7.791, 7.989, 6.222], [2.642, 0.963, 6.392], [6.151, 4.342, 5.388], [6.517, 0.387, 7.706], [2.732, 8.488, 12.086], [9.081, 7.712, 12.534], [3.933, 10.02, 9.923], [6.759, 1.027, 13.975], [9.66, 3.036, 7.917], [7.422, 5.471, 10.332], [9.029, 7.041, 8.668], [10.364, 6.546, 6.137], [6.956, 3.012, 5.931], [6.589, 1.735, 8.591], [8.534, 3.008, 5.535], [9.867, 3.431, 6.342], [1.557, 2.164, 12.019], [8.322, 8.012, 11.157], [7.341, 9.453, 5.668], [7.071, 8.139, 22.384], [9.464, 9.888, 20.376], [4.264, 1.138, 22.331], [7.074, 4.454, 15.641], [6.742, 2.888, 20.572], [10.88, 1.134, 20.862], [7.071, 1.139, 22.384], [4.214, 9.889, 20.374], [1.454, 8.271, 16.941], [10.367, 4.601, 18.674], [5.016, 6.962, 16.427], [4.291, 3.11, 18.224], [1.497, 4.505, 17.033], [8.215, 9.888, 21.961], [10.588, 8.189, 18.622], [9.398, 2.719, 18.272], [5.629, 8.138, 20.857], [3.129, 5.224, 13.292], [1.3, 1.118, 16.861], [8.245, 1.072, 18.444], [7.444, 9.574, 16.894], [6.742, 6.388, 20.572], [4.213, 2.889, 20.374], [1.822, 1.135, 22.387], [4.213, 6.391, 20.375], [10.962, 6.326, 16.79], [9.512, 4.639, 22.336], [9.49, 6.436, 18.222], [2.967, 6.385, 21.962], [7.071, 4.639, 22.385], [1.492, 9.887, 20.574], [10.777, 1.114, 18.648], [8.216, 6.387, 21.962], [2.967, 2.886, 21.962], [8.163, 7.934, 18.645], [8.216, 2.887, 21.962], [1.821, 4.636, 22.39], [4.262, 4.638, 22.33], [7.864, 6.072, 16.852], [5.312, 1.432, 18.608], [9.463, 2.889, 20.377], [6.716, 7.79, 17.24], [1.162, 0.768, 14.852], [4.263, 8.139, 22.333], [10.879, 8.136, 20.862], [5.63, 4.639, 20.858], [2.725, 2.524, 16.98], [2.611, 7.887, 15.359], [5.423, 4.729, 18.728], [4.146, 6.379, 18.305], [1.491, 6.386, 20.575], [8.418, 4.75, 14.203], [10.692, 2.919, 16.683], [10.283, 9.89, 16.579], [1.491, 2.886, 20.577], [3.884, 6.476, 14.65], [5.494, 7.888, 18.751], [2.799, 4.699, 18.486], [1.823, 8.136, 22.387], [2.968, 9.885, 21.961], [10.879, 4.636, 20.863], [7.962, 3.229, 16.996], [9.512, 8.138, 22.336], [9.512, 1.137, 22.334], [5.317, 3.299, 16.451], [9.063, 9.756, 18.283], [5.631, 1.14, 20.859], [10.05, 10.228, 14.41], [6.742, 9.889, 20.571], [2.632, 7.562, 18.226], [9.463, 6.39, 20.377], [2.556, 10.069, 16.864], [8.203, 11.005, 14.534], [3.634, 1.386, 13.422], [4.259, 3.414, 14.332], [3.48, 9.977, 14.791], [5.584, 5.268, 14.524], [5.637, 10.73, 14.885], [6.603, 2.595, 14.376], [2.936, 5.045, 15.776], [2.139, 4.59, 11.46], [6.638, 1.279, 16.876]]}, "notes_on_the_results": {"known_limit": "Where our DFT code holds a lanthanide's 4f shell in the core, it uses pslibrary's PAW files with an added f projector. That projector was set by agreement with VASP, so a repeat in VASP isn't wholly independent. "}, "run_times": ["melt and quench of 2 cells with the learned potential PET-MAD, 64 runs (154 atoms): 2,962 to 6,970 s each on 4 vCPUs (AMD EPYC).", "r²SCAN relaxation in our DFT code, 128 runs (154 atoms): 125 to 928 s each on 16 vCPUs (AMD EPYC, Intel Xeon).", "HSE06 single point in our DFT code, 4 runs (154 atoms): 391 to 704 s each on 16 vCPUs (AMD EPYC, Intel Xeon)."]}